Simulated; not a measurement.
{"material": "amorphous La₀.₆Mg₀.₄O₁.₃ on GaN", "family": "amorphous insulators on GaN and silicon carbide", "design": {"channel": "GaN", "host": "La", "guest": "Mg", "share": 0.4, "nitrogen": 0}, "what": "one cell of amorphous La₀.₆Mg₀.₄O₁.₃", "formula": "La26Mg17O56", "method": "Quenched from the melt with the learned potential PET-MAD, which also gave the vibrations, and relaxed with its cell in r²SCAN (our DFT code). The gap with vibrations is from one snapshot, so its difference from the gap at rest is noisy. A gap is at Γ. It passes over one filled level for every 20 anions, and up to as many empty ones that are spread over fewer than ten atoms. The optical permittivity is from r²SCAN in VASP.", "check_against_measurements": {"summary": "Barriers for holes were compared with 18 photoemission values from three groups, mostly of simple oxides on GaN. A change of insulator within one group's values was 0.63 eV off, against 1.03 eV for predicting no change, but among the metal oxides alone it was hardly better than predicting no change. Barriers for electrons failed the same check (1.6 eV off, no better than no change), and oxynitrides, the interface's own dipole and the other properties are unchecked.", "properties": {"barrier for holes": {"bar": "missed, with an error in a change of 0.63 eV, where 0.5 was allowed and predicting no change gives 1.03", "least_change_taken_as_resolved": "0.65 eV"}}, "failed": {"barrier for electrons": "an error in a change of 1.63 eV, against a bar of 0.50 and 1.60 for predicting no change"}}, "known_limit": "Against 12 measured cases on GaN and SiC, ten of this method's conduction edges were within about 0.8 eV, as often high as low. MgO's was about 3 eV too low, and that of an oxide of Al and Ti 1.5 eV too high. So a change in the barrier for electrons between insulators was no better than predicting none.", "caveats": ["By our own rule, a cell is partly crystallised if its cations' strongest Bragg peak is over half a perfect crystal's. Glassy ones have 0.15 to 0.4 of it, and some lie between.", "The hybrid's gaps of these glasses can miss those of real films by about 2 eV either way. Silica's is 9.9 eV against a measured 8.9 (Afanas'ev and Stesmans, 2000), and MgO's barriers on GaN are 2.3 eV for holes and 0.1 for electrons, against a measured 1.2 and 2.8 (Supardan and colleagues, 2019)."], "quench_ps": 14.4, "partly_crystallised": false, "density_g_cm3": 4.996, "optical_permittivity_zz": 3.708, "gap_ev": {"r2scan": 3.387, "hse06": 4.364, "dielectric_dependent_pbe0": 5.266, "dielectric_dependent_pbe0_with_vibrations": 5.007}, "cations": {"La": {"anions_around": 6.038, "median_bond_angstrom": 2.43}, "Mg": {"anions_around": 4.294, "median_bond_angstrom": 1.99}}, "largest_force_left_ev_angstrom": 0.029, "structure_from_learned_potential": {"lattice_angstrom": [[11.75, 0.0, 0.0], [0.0, 11.75, 0.0], [0.0, 0.0, 11.75]], "sites_fractional": [["Mg", 0.4969, 0.3565, 0.2611], ["Mg", 0.0402, 0.52, 0.403], ["O", 0.2029, 0.4726, 0.0559], ["La", 0.6241, 0.5005, 0.8216], ["La", 0.112, 0.0827, 0.1645], ["O", 0.3044, 0.0348, 0.7043], ["Mg", 0.7304, 0.1502, 0.4551], ["La", 0.4149, 0.0064, 0.8903], ["O", 0.9751, 0.6718, 0.1703], ["O", 0.9848, 0.1679, 0.826], ["La", 0.9415, 0.8708, 0.5542], ["O", 0.7077, 0.4498, 0.5308], ["Mg", 0.9216, 0.1279, 0.663], ["La", 0.1553, 0.4601, 0.6239], ["O", 0.9991, 0.4809, 0.9112], ["O", 0.7861, 0.8079, 0.4238], ["O", 0.2152, 0.4925, 0.4352], ["Mg", 0.3679, 0.5242, 0.0588], ["O", 0.3954, 0.9972, 0.4294], ["O", 0.3997, 0.4813, 0.2158], ["La", 0.7307, 0.6396, 0.5492], ["La", 0.2364, 0.3637, 0.2509], ["Mg", 0.3761, 0.7866, 0.1347], ["O", 0.3749, 0.2042, 0.8889], ["O", 0.0505, 0.8024, 0.9157], ["O", 0.2269, 0.3715, 0.7825], ["O", 0.5114, 0.064, 0.057], ["O", 0.0156, 0.9108, 0.129], ["La", 0.1973, 0.7846, 0.7674], ["O", 0.6364, 0.3767, 0.1794], ["Mg", 0.651, 0.2197, 0.7344], ["O", 0.6729, 0.3005, 0.8894], ["La", 0.6976, 0.8793, 0.7616], ["O", 0.9036, 0.3143, 0.0665], ["La", 0.4789, 0.0615, 0.6021], ["La", 0.4067, 0.0463, 0.2371], ["La", 0.1985, 0.025, 0.5019], ["Mg", 0.4968, 0.7411, 0.6376], ["O", 0.5299, 0.6878, 0.4822], ["La", 0.7796, 0.2204, 0.1712], ["O", 0.4539, 0.4402, 0.9397], ["O", 0.8142, 0.4942, 0.7432], ["Mg", 0.8548, 0.693, 0.302], ["La", 0.9901, 0.238, 0.4164], ["La", 0.9074, 0.6482, 0.8364], ["La", 0.3918, 0.5846, 0.3846], ["O", 0.8118, 0.2511, 0.6821], ["O", 0.5175, 0.4132, 0.4083], ["O", 0.4008, 0.2423, 0.1949], ["O", 0.8008, 0.0442, 0.0708], ["O", 0.7923, 0.2809, 0.3666], ["O", 0.8116, 0.827, 0.9345], ["O", 0.7456, 0.5701, 0.3066], ["O", 0.0463, 0.4055, 0.2825], ["O", 0.5827, 0.0669, 0.7751], ["O", 0.5534, 0.86, 0.9019], ["La", 0.939, 0.993, 0.9172], ["La", 0.8637, 0.9641, 0.2884], ["O", 0.6801, 0.0407, 0.3295], ["O", 0.1472, 0.0423, 0.9591], ["Mg", 0.838, 0.3956, 0.6099], ["O", 0.0619, 0.9421, 0.3749], ["O", 0.4676, 0.6607, 0.0491], ["O", 0.0886, 0.1676, 0.598], ["Mg", 0.9093, 0.7886, 0.0726], ["Mg", 0.5689, 0.3588, 0.5523], ["Mg", 0.1604, 0.4857, 0.8907], ["O", 0.1314, 0.5978, 0.7554], ["O", 0.7566, 0.5606, 0.9797], ["Mg", 0.4419, 0.7369, 0.9019], ["O", 0.6254, 0.674, 0.7191], ["O", 0.131, 0.8726, 0.6059], ["O", 0.8783, 0.0754, 0.493], ["O", 0.6083, 0.1972, 0.5571], ["O", 0.5058, 0.8679, 0.2099], ["O", 0.3107, 0.8257, 0.9616], ["O", 0.5177, 0.363, 0.708], ["La", 0.5917, 0.8635, 0.3911], ["La", 0.6542, 0.9114, 0.0677], ["O", 0.7764, 0.7977, 0.1849], ["O", 0.9949, 0.678, 0.4057], ["Mg", 0.3893, 0.3522, 0.8118], ["O", 0.2526, 0.9336, 0.1677], ["La", 0.6482, 0.5815, 0.1319], ["O", 0.8546, 0.7397, 0.6702], ["La", 0.1197, 0.7781, 0.2778], ["La", 0.9895, 0.486, 0.1075], ["Mg", 0.1647, 0.8833, 0.0176], ["La", 0.1793, 0.1669, 0.7977], ["O", 0.1836, 0.1804, 0.3266], ["O", 0.8753, 0.977, 0.725], ["O", 0.3787, 0.7206, 0.7463], ["O", 0.9475, 0.1385, 0.2487], ["La", 0.5195, 0.2605, 0.015], ["O", 0.2999, 0.7065, 0.263], ["O", 0.5742, 0.8885, 0.5966], ["Mg", 0.7005, 0.4216, 0.3646], ["La", 0.872, 0.3281, 0.8699], ["O", 0.9855, 0.4244, 0.5334]]}, "structure_after_r2scan": {"lattice_angstrom": [[11.63, 0.062, 0.249], [0.062, 12.009, 0.034], [0.249, 0.034, 11.715]], "sites_fractional": [["Mg", 0.5003, 0.3514, 0.2554], ["Mg", 0.0478, 0.5126, 0.4076], ["O", 0.2041, 0.4677, 0.0624], ["La", 0.6132, 0.4982, 0.8022], ["La", 0.1188, 0.0822, 0.1649], ["O", 0.3073, 0.0276, 0.707], ["Mg", 0.7313, 0.1555, 0.4603], ["La", 0.408, 0.0052, 0.8986], ["O", 0.977, 0.6725, 0.1595], ["O", 0.9828, 0.1716, 0.83], ["La", 0.9434, 0.8789, 0.5605], ["O", 0.7102, 0.4573, 0.537], ["Mg", 0.9293, 0.1278, 0.6658], ["La", 0.1618, 0.4731, 0.6327], ["O", 0.9833, 0.4869, 0.9351], ["O", 0.7893, 0.8043, 0.4295], ["O", 0.2219, 0.4969, 0.434], ["Mg", 0.364, 0.5279, 0.0564], ["O", 0.4044, 0.9983, 0.4333], ["O", 0.4085, 0.4809, 0.2102], ["La", 0.7474, 0.645, 0.556], ["La", 0.237, 0.3667, 0.2381], ["Mg", 0.3776, 0.7908, 0.14], ["O", 0.3751, 0.2077, 0.8747], ["O", 0.0478, 0.8116, 0.9225], ["O", 0.2082, 0.3725, 0.7923], ["O", 0.5123, 0.0654, 0.0559], ["O", 0.0209, 0.9125, 0.1345], ["La", 0.1964, 0.784, 0.7736], ["O", 0.6296, 0.357, 0.1491], ["Mg", 0.6718, 0.2022, 0.7269], ["O", 0.6654, 0.3047, 0.8602], ["La", 0.6958, 0.8794, 0.7633], ["O", 0.8866, 0.3126, 0.0669], ["La", 0.4824, 0.0608, 0.6074], ["La", 0.4105, 0.0498, 0.2392], ["La", 0.2027, 0.0133, 0.5005], ["Mg", 0.499, 0.7387, 0.6357], ["O", 0.5354, 0.6882, 0.4769], ["La", 0.773, 0.2093, 0.1799], ["O", 0.4539, 0.4406, 0.939], ["O", 0.8234, 0.4984, 0.7399], ["Mg", 0.8507, 0.6904, 0.293], ["La", 0.995, 0.2336, 0.4186], ["La", 0.8994, 0.6468, 0.8452], ["La", 0.3985, 0.5825, 0.382], ["O", 0.8251, 0.2528, 0.673], ["O", 0.535, 0.4153, 0.3959], ["O", 0.4, 0.2425, 0.1933], ["O", 0.7999, 0.045, 0.0685], ["O", 0.793, 0.2838, 0.3693], ["O", 0.8089, 0.8285, 0.9386], ["O", 0.7663, 0.5497, 0.2701], ["O", 0.0459, 0.4001, 0.2878], ["O", 0.5915, 0.0615, 0.773], ["O", 0.5492, 0.8623, 0.9055], ["La", 0.9391, 0.997, 0.9188], ["La", 0.8677, 0.9634, 0.2945], ["O", 0.6805, 0.0483, 0.3363], ["O", 0.1554, 0.0425, 0.955], ["Mg", 0.8442, 0.3981, 0.6092], ["O", 0.0616, 0.9301, 0.3802], ["O", 0.4608, 0.663, 0.0484], ["O", 0.0943, 0.1496, 0.5974], ["Mg", 0.9188, 0.7954, 0.0702], ["Mg", 0.5634, 0.368, 0.5511], ["Mg", 0.1459, 0.4862, 0.9057], ["O", 0.1225, 0.6005, 0.7718], ["O", 0.7352, 0.556, 0.9652], ["Mg", 0.4416, 0.739, 0.9011], ["O", 0.6295, 0.6791, 0.7184], ["O", 0.1337, 0.8628, 0.6064], ["O", 0.8779, 0.0754, 0.4956], ["O", 0.6067, 0.2088, 0.5681], ["O", 0.5075, 0.868, 0.2133], ["O", 0.3077, 0.8284, 0.957], ["O", 0.4738, 0.4114, 0.6856], ["La", 0.5922, 0.864, 0.3934], ["La", 0.6565, 0.9081, 0.069], ["O", 0.7831, 0.8113, 0.1932], ["O", 0.9868, 0.662, 0.3981], ["Mg", 0.3758, 0.3625, 0.8132], ["O", 0.2623, 0.9359, 0.1658], ["La", 0.6289, 0.5572, 0.1197], ["O", 0.8609, 0.7446, 0.6758], ["La", 0.1152, 0.7686, 0.2778], ["La", 0.9536, 0.4818, 0.132], ["Mg", 0.1636, 0.8869, 0.0204], ["La", 0.1803, 0.1668, 0.793], ["O", 0.1847, 0.1736, 0.326], ["O", 0.8753, 0.9827, 0.73], ["O", 0.3791, 0.7144, 0.7489], ["O", 0.9506, 0.1363, 0.2506], ["La", 0.5208, 0.258, 0.001], ["O", 0.2997, 0.7059, 0.2672], ["O", 0.5713, 0.8872, 0.5993], ["Mg", 0.7105, 0.4273, 0.3714], ["La", 0.8698, 0.335, 0.8719], ["O", 0.9997, 0.4192, 0.5403]]}, "run_times": ["r²SCAN and HSE06 on the channel's crystal in our DFT code (4 atoms): 11 s on 16 vCPUs (Intel Xeon).", "melt, quench and vibrations of the glass with PET-MAD, 6 runs (99 atoms): 1,630 to 2,164 s each on 4 vCPUs (AMD EPYC).", "r²SCAN relaxation of the glass in our DFT code, 6 runs (99 atoms): 138 to 864 s each on 16 vCPUs (AMD EPYC, Intel Xeon).", "levels of the glass in our DFT code, once with HSE06 and twice with dielectric-dependent PBE0, 6 runs (99 atoms): 284 to 482 s each on 16 vCPUs (AMD EPYC, Intel Xeon).", "melt and quench of the insulator on the channel with PET-MAD, 10 runs (285 atoms): 633 to 2,396 s each on 16 vCPUs (AMD EPYC, Intel Xeon).", "r²SCAN relaxation of the stack in our DFT code, 10 runs (375 atoms): 370 to 866 s each on 16 vCPUs (AMD EPYC, Intel Xeon)."]}